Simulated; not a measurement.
{"formula": "V2WFe", "space_group": "Pmma", "property": "Bader charges", "method": {"name": "r²SCAN, with Bader's analysis of the density", "program": "our DFT code", "known_error": "In our tests on over 100 crystals, our DFT code's and VASP's mean charges of an element differed by 0.01 e in the median, and by about 0.3 e at most, in perchlorates, where our DFT code's match a calculation with all the electrons."}, "notes": ["A Bader charge is not an oxidation state: in a salt it's usually smaller, and in an alloy it also counts how the atoms share the space.", "Our own script averages the atoms' charges, and gives any maximum of the density on a bond between two like atoms of a non-metal or metalloid to those atoms.", "Electrons between the atoms, as in an electride, count as an atom's unless the density has a maximum there.", "The values leave out spin–orbit coupling.", "The remaining notes are on the crystal's structure and ground state.", "r²SCAN puts the magnetic metals Cr, Fe and Co too low in energy beside many of their compounds, so one that has been made can seem unstable, most of all where that element is among its competing phases.", "r²SCAN can give a metal moments that are too large, or that the real one lacks, and can choose the wrong order."], "structure": {"cell": {"a": 4.242, "b": 3.025, "c": 8.441}, "sites": [["V", "2e", 0.25, 0, 0.1168], ["V", "2e", 0.25, 0, 0.6291], ["W", "2f", 0.25, 0.5, 0.3686], ["Fe", "2f", 0.25, 0.5, 0.879]], "relaxed_in": "r²SCAN", "starting_structure": "a calculated one from the Alexandria database"}, "values": {"mean_charges_e": {"V": 0.77, "W": -0.82, "Fe": -0.71}, "mean_basin_volumes_Å3": {"V": 10.4, "W": 18.6, "Fe": 14.6}}, "ground_state": {"method": "r²SCAN", "program": "our DFT code", "energy_above_hull_meV_per_atom": 65, "magnetic_order": "ferrimagnetic"}, "run_times": {"this_property": ["Our DFT code, r²SCAN single point with Bader charges (8 atoms, 768 k-points, spin-polarised): 85 s on 16 vCPUs (Intel Xeon)."]}}